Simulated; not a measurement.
{"formula": "CeZnGa", "space_group": "P6_3/mmc", "property": "Bader charges", "method": {"name": "r²SCAN, with Bader's analysis of the density", "program": "our DFT code", "known_error": "In our tests on over 100 crystals, our DFT code's and VASP's mean charges of an element differed by 0.01 e in the median, and by about 0.3 e at most, in perchlorates, where our DFT code's match a calculation with all the electrons."}, "notes": ["A Bader charge is not an oxidation state: in a salt it's usually smaller, and in an alloy it also counts how the atoms share the space.", "Our own script averages the atoms' charges, and gives any maximum of the density on a bond between two like atoms of a non-metal or metalloid to those atoms.", "Electrons between the atoms, as in an electride, count as an atom's unless the density has a maximum there.", "The remaining notes are on the crystal's structure and ground state.", "A real form can lie above another if it is made at high pressure or temperature. DFT can also misrank two forms, as r²SCAN puts rutile above anatase, and hcp Co above bcc.", "r²SCAN leaves the 4f electron of trivalent Ce at the Fermi level, which can make an insulator a metal. A partly filled 4f shell has several states in r²SCAN, and a calculation can end in one that is up to 0.1 eV per atom above the lowest.", "r²SCAN can give a metal moments that are too large, or that the real one lacks, and can choose the wrong order."], "caution": "The crystal's structure or ground state is in some doubt; see the notes after the results.", "values": {"mean_charges_e": {"Ce": 1.36, "Zn": -0.45, "Ga": -0.92}, "mean_basin_volumes_Å3": {"Ce": 22.5, "Zn": 19.7, "Ga": 24.2}}, "structure": {"cell": {"a": 4.476, "c": 7.66}, "sites": [["Ce", "2a", 0, 0, 0], ["Zn", "2c", "1/3", "2/3", 0.25], ["Ga", "2d", "1/3", "2/3", 0.75]], "relaxed_in": "r²SCAN", "starting_structure": "a calculated one from the Materials Project"}, "ground_state": {"method": "r²SCAN", "program": "our DFT code", "energy_above_hull_meV_per_atom": 18, "magnetic_order": "antiferromagnetic"}, "notes_on_the_results": {"notes": ["The remaining notes are on the crystal's structure and ground state.", "The crystal lies 18 meV per atom above another structure of this formula, one built by analogy with a form of ErZnGa, in space group P6_3mc."]}, "run_times": {"this_property": ["Our DFT code, r²SCAN single point with Bader charges (12 atoms, 504 k-points, spin-polarised): 1.8 min on 16 vCPUs (AMD EPYC)."]}}